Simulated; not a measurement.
{"formula": "Hf2NbMn", "space_group": "P4/mmm", "property": "altermagnetism and spin splitting", "method": {"name": "r²SCAN", "program": "dft", "known_error": "Its classing of a given order agreed with a second analysis for all 137 antiferromagnets in our tests, so it is as sure as the calculated order and structure."}, "notes": ["The values leave out spin–orbit coupling.", "The remaining notes are on the crystal's structure and ground state.", "A non-collinear magnetic order, of which none was calculated, may be lower.", "r²SCAN can give a metal moments that are too large, or that the real one lacks, and can choose the wrong order."], "values": {"is_altermagnet": false, "largest_spin_moment_within_a_sphere_μB": 3.67}, "structure": {"cell": {"a": 3.429, "c": 6.504}, "sites": [["Hf", "2g", 0, 0, 0.252], ["Nb", "1c", 0.5, 0.5, 0], ["Mn", "1d", 0.5, 0.5, 0.5]], "relaxed_in": "r²SCAN", "starting_structure": "a calculated one from the Alexandria database"}, "ground_state": {"method": "r²SCAN", "program": "dft", "energy_above_hull_meV_per_atom": 108, "magnetic_order": "antiferromagnetic"}, "notes_on_the_results": {"notes": ["In the calculated order, spins are parallel out to 4.85 Å, and opposed in all of the Mn–Mn pairs at 6.50 Å and in none at 6.86 Å. The real crystal's pattern can be another.", "It isn't an altermagnet, since a translation takes one spin's atoms to the other's, which makes the two spins' bands the same at every k-point. None of the orders that were searched is one."]}}